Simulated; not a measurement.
{"formula": "WMoO6", "space_group": "Amm2", "property": "Bader charges", "method": {"name": "r²SCAN, with Bader's analysis of the density", "program": "our DFT code", "known_error": "In our tests on over 100 crystals, our DFT code's and VASP's mean charges of an element differed by 0.01 e in the median, and by about 0.3 e at most, in perchlorates, where our DFT code's match a calculation with all the electrons."}, "notes": ["Sites are numbered by element in the order of the structure's list, and are given only where an element's atoms differ by 0.05 e or more.", "A Bader charge is not an oxidation state: in a salt it's usually smaller, and in an alloy it also counts how the atoms share the space.", "Our own script averages the atoms' charges, and gives any maximum of the density on a bond between two like atoms of a non-metal or metalloid to those atoms.", "The values leave out spin–orbit coupling.", "The remaining notes are on the crystal's structure and ground state.", "The gap in r²SCAN is typically 20 to 30% too narrow, by our tests."], "values": {"mean_charges_e": {"W": 3.17, "Mo": 2.9, "O": -1.01}, "charges_of_unlike_sites_e": {"O1": -1.07, "O2": -1.03, "O3": -0.93}, "mean_basin_volumes_Å3": {"W": 9.1, "Mo": 8.9, "O": 15.1}}, "structure": {"cell": {"a": 7.364, "b": 5.512, "c": 5.559}, "sites": [["W", "2a", 0, 0, 0], ["Mo", "2b", 0.5, 0, 0.1482], ["O", "4c", 0.2509, 0, 0.0694], ["O", "4d", 0, 0.2455, 0.7965], ["O", "4e", 0.5, 0.2444, 0.3425]], "relaxed_in": "r²SCAN", "starting_structure": "a calculated one from the Materials Project"}, "ground_state": {"method": "r²SCAN", "program": "our DFT code", "energy_above_hull_meV_per_atom": 7, "magnetic_order": "none"}, "notes_on_the_results": {"notes": ["The basins leave out 4% of the cell, where the density is under 0.001 electrons per bohr³."]}, "run_times": {"this_property": ["Our DFT code, r²SCAN single point with Bader charges (8 atoms, 392 k-points): 9 s on 4 vCPUs (AMD EPYC)."]}}